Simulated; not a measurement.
{"formula": "K2CaZr3O8", "space_group": "R3m", "property": "orbital make-up of the electronic states", "method": {"name": "r²SCAN, with Löwdin's projections of the states", "program": "our DFT code", "known_error": "In our tests on 61 crystals, our DFT code and VASP agreed within 0.05 eV on a centre and 1 point on a share nine times in ten, but another choice of orbitals often changes a share by 10 to 60% of itself, and typically moves a centre by 0.1 eV, or by 0.3 for an early metal's d and 0.7 for a metal's p."}, "notes": ["Our DFT code projects the states on free atoms' orbitals, made orthogonal by Löwdin's method, and our own script averages over energy, so counts and shares are approximate.", "A shell's centre is the mean energy of the middle 80% of its filled states, over all its element's atoms, and its marks are the means around their 10% and 90% points. Its count includes its share of the bonds, so a formally empty shell has one too.", "What a shell has below the lowest energy that is counted, as in the 2s bands of N, O and F, is left out, so its count can be short.", "Energies are from the valence-band top, and states are counted down to −12 eV, or −17 for K 3p. A shell may have gaps between its marks, so its centre is a mean and needn't be a level. Weight in a distant band can pull a mark far out, and the centre too.", "The shares of the highest filled and the lowest empty state are means over any states that are degenerate with them. Those within 0.3 eV can differ, since a flatter band nearby can outweigh that state.", "The rest of the states lies in shells that aren't named, such as most elements' outer s, or in no orbital, as between the atoms. Most metals' empty p shells aren't projected on, so their neighbours' counts and shares take in part of that weight.", "The empty d shell of Ca is projected on for the shares, and not for the counts.", "The d shell of Ca is wide enough to take in part of the neighbours' states, so its weight in the filled states can be too high.", "The remaining notes are on the crystal's structure and ground state.", "The gap in r²SCAN is typically 20 to 30% too narrow, by our tests."], "values": {"filled_shells": {"K 3p": {"electrons_per_atom": 6.0, "centre_eV": -11.6, "lower_mark_eV": -11.8, "upper_mark_eV": -11.3}, "Zr 4d": {"electrons_per_atom": 1.8, "centre_eV": -2.42, "lower_mark_eV": -3.2, "upper_mark_eV": -1.1}, "O 2p": {"electrons_per_atom": 5.0, "centre_eV": -1.41, "lower_mark_eV": -2.9, "upper_mark_eV": -0.2}}, "shares_within_0.3_eV_of_the_valence_band_top_percent": {"O 2p": 96, "Ca 3d": 1, "Zr 4d": 1, "the rest": 3}, "shares_within_0.3_eV_of_the_conduction_band_bottom_percent": {"Zr 4d": 77, "O 2p": 14, "Ca 3d": 1, "the rest": 8}, "shares_of_the_highest_filled_state_percent": {"O 2p": 96, "Ca 3d": 1, "the rest": 2}, "shares_of_the_lowest_empty_state_percent": {"Zr 4d": 79, "O 2p": 14, "the rest": 7}}, "structure": {"cell": {"a": 6.574, "c": 19.347}, "sites": [["K", "3a", 0, 0, 0], ["K", "3a", 0, 0, 0.354], ["Ca", "3a", 0, 0, 0.5212], ["Zr", "9b", 0.1653, 0.8347, 0.833], ["O", "3a", 0, 0, 0.2208], ["O", "3a", 0, 0, 0.7788], ["O", "9b", 0.1587, 0.8413, 0.1158], ["O", "9b", 0.186, 0.814, 0.5566]], "relaxed_in": "r²SCAN", "starting_structure": "a calculated one from the Alexandria database"}, "ground_state": {"method": "r²SCAN", "program": "our DFT code", "energy_above_hull_meV_per_atom": 72, "magnetic_order": "none"}, "notes_on_the_results": {"notes": ["The highest energy at which K 3p holds most of the states is −11.27 eV, and the next band begins 7.55 eV above that."]}, "run_times": {"this_property": ["Our DFT code, r²SCAN single point with density of states, 2 runs (14 atoms, 5×5×5 k-mesh, 10×10×10 k-mesh for the density of states): 45 to 46 s each on 16 vCPUs (Intel Xeon).", "Of these, the runs added for the analysis of the shells (methods run: r²SCAN) used 12 vCPU-minutes.", "Of these, the runs added for the analysis of the band edges (methods run: r²SCAN) used 12 vCPU-minutes.", "A calculation may also rest on runs that weren't added for it."]}}